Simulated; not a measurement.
{"formula": "AgCrZrS4", "space_group": "Cm", "property": "magnetic ground state among collinear orders", "method": {"name": "r²SCAN", "program": "dft", "known_error": "On insulators without a U in our tests, it told rightly whether a magnet has a net moment or is an antiferromagnet in 124 of 135, missed measured ordered moments by 0.4 μB on average, and gave an order to 9 of 22 that really have none. Its competing phases and elements may have used any of our builds. Put on one zero, their energies agreed within 0.13 meV per atom in nine of ten, but about one magnetic run in fifty ended in another state."}, "notes": ["The moments are spins alone, and a site's is that within a sphere whose radius is about 0.4 of its atom's shortest bond.", "A label such as S3 counts that element's sites, in the structure's order."], "caution": "Some of these results are doubtful; see the notes after them.", "values": {"magnetic_order": "antiferromagnetic", "kind_of_order_is_decided_in_this_method": true, "net_moment_μB_per_formula_unit": 0.0, "site_moments_μB": {"Cr": [2.76, -2.76], "S3": [0.04, -0.04]}, "list_of_orders": [{"order": "the ground state's order (spins opposed in none of the Cr–Cr pairs at 3.62 Å, all at 6.15 Å and 2/3 at 7.25 Å)", "energy_meV_per_magnetic_atom": -5.5}, {"order": "spins opposed in none of the Cr–Cr pairs at 3.62 Å, all at 6.15 Å and 1/3 at 7.25 Å", "energy_meV_per_magnetic_atom": -5.4}, {"order": "spins opposed in none of the Cr–Cr pairs at 3.62 Å, all at 6.15 Å and none at 7.25 Å", "energy_meV_per_magnetic_atom": -5.3}, {"order": "spins opposed in none of the Cr–Cr pairs at 3.62 Å, none at 6.15 Å and 2/3 at 7.25 Å", "energy_meV_per_magnetic_atom": -0.5}, {"order": "parallel spins", "energy_meV_per_magnetic_atom": 0}, {"order": "spins opposed in all of the Cr–Cr pairs at 3.62 Å, none at 6.15 Å and 1/3 at 7.25 Å", "energy_meV_per_magnetic_atom": 15.8}]}, "structure": {"cell": {"a": 14.326, "b": 3.622, "c": 6.151, "beta": 116.84}, "sites": [["Ag", "2a", 0, 0, 0], ["Cr", "2a", 0.2551, 0, 0.2887], ["Zr", "2a", 0.7476, 0, 0.7628], ["S", "2a", 0.1347, 0, 0.4777], ["S", "2a", 0.3605, 0, 0.0692], ["S", "2a", 0.6476, 0, 0.0212], ["S", "2a", 0.8624, 0, 0.5465]], "relaxed_in": "r²SCAN", "starting_structure": "a calculated one from the Materials Project"}, "ground_state": {"method": "r²SCAN", "program": "dft", "energy_above_hull_meV_per_atom": 32}, "notes_on_the_results": {"notes": ["By their coarse meshes of k-points, the list's energies can be several meV off.", "Another structure of this formula, one from the Materials Project in space group Imma, lies 26 meV per atom below the crystal.", "Spins are parallel out to 3.62 Å, and opposed in all of the Cr–Cr pairs at 6.15 Å and in all at 7.14 Å. The spins form alternating (001) layers, 5.5 Å apart.", "This is the lowest state found from nine collinear starts. The list's distances and energies, per Cr, are from rougher runs with fewer k-points, on the structure relaxed from parallel spins. With the full k-points, and relaxed only where that promised a gain, this state lies 5.5 meV per Cr below parallel spins. Relaxing this order promised next to no gain, so its structure is the one to which the parallel start relaxed. The list leaves out further states, from +5.6 up.", "Without a U, the gap in r²SCAN of a compound with moments on an open d shell can be several times too narrow."]}}